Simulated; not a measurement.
{"material": "amorphous Al₈₈Zr₁₂ oxide", "family": "optical oxide films and glasses", "design": {"base": "Al", "second": "Zr", "second_percent": 12, "third": null, "third_percent": 0, "fourth": null, "fourth_percent": 0}, "nominal_atomic_percent": {"Al": 34.38, "O": 60.94, "Zr": 4.69}, "method": "One cell of this glass, which learned potentials quenched from the melt and DFT then relaxed. One cell's values scatter about the glass's. Springs kept the hot anions from pairing. So fast a quench leaves more disorder than a real glass has, and the composition may really crystallise or unmix. VASP then calculated the cells in r²SCAN+rVV10 at one k-point, without spin. A cell counts as relaxed if no force is over 0.15 eV/Å. A learned potential proposes how the ions follow a strain or a field, and directions in which it slides are pinned. That can leave one cell's modulus a fifth too high. The moduli are Voigt's averages, an upper bound. Neighbours are counted within 1.32 times the cation's usual distance to its three nearest anions, and their means are over the cations. The mean bond length averages each kind of bond's median. The formation energy is from the elements' crystals and molecules, whose runs had their own cutoff and k-meshes, with no correction. The electrons' responses are plain r²SCAN's. The spectrum is of independent electrons on a finer mesh, with the empty bands raised by HSE06's shift. Tauc's line is fitted where α is 30,000 to 200,000 per cm, and no gap is given where it ends well below the cells' lowest transitions. The index is at 633 nm, from ε∞ in a finite field, with that spectrum's dispersion.", "check_against_measurements": {"summary": "Against measurements on dense films and bulk glasses of oxides and oxynitrides, this method's mean error, and its root-mean-square error in a change, were: density 1% low and 5% (45 cases); Young's modulus 18% low and 21% (29 cases); index 1% high and 3% (34 cases); dielectric constant κ 3% low and 37% (76 cases); Tauc gap 13% low and 23% (31 cases, and 1 with no value). Over amorphous materials of all sorts, they were 1% high and 2% for 50 bond lengths, and 1% high and 13% for 53 coordination numbers. No formation energy or thermal conductivity was compared.", "properties": {"density": {"bar": "met", "least_change_taken_as_resolved": "12%"}, "Young's modulus": {"bar": "missed, with an error in a change of 21% (23% among films), against a bar of 11% and 64% for predicting no change", "least_change_taken_as_resolved": "26%"}, "refractive index": {"bar": "missed, with an error in a change of 4.1% among films, against a bar of 3.5% and 19% for predicting no change", "least_change_taken_as_resolved": "7%"}, "dielectric constant κ": {"bar": "missed, with an error in a change of 37% (45% among films), against a bar of 15% and 90% for predicting no change", "least_change_taken_as_resolved": "57%"}, "Tauc gap": {"bar": "missed, with an error in a change of 23%, against a bar of 9% and 39% for predicting no change", "least_change_taken_as_resolved": "26%"}, "mean bond length": {"bar": "missed, with an error in a change of 2.7% among films, against a bar of 2% and 22% for predicting no change", "least_change_taken_as_resolved": "4%"}, "mean coordination number": {"bar": "missed, with an error in a change of 13% (15% among films), against a bar of 10% and 69% for predicting no change", "least_change_taken_as_resolved": "17%"}}}, "atoms_in_the_cell": {"Al": 34, "O": 61, "Zr": 5}, "density_g_per_cm3": 3.67, "youngs_modulus_gpa": 173.196, "mean_coordination": 4.897, "mean_bond_length_angstrom": 1.874, "formation_energy_ev_per_atom": -3.287, "static_dielectric_constant": 9.917, "refractive_index": 1.779, "tauc_gap_ev": 5.485, "bulk_modulus_gpa": 141.226, "shear_modulus_gpa": 66.84, "electronic_dielectric_constant": 3.106, "hse06_gap_between_levels_at_gamma_ev": 5.013, "failures": [], "structure_from_the_learned_potential": {"cubic_cell_side_angstrom": 10.211, "positions_angstrom": {"Al": [[3.045, 1.347, 5.46], [1.506, 3.568, 3.562], [9.118, 2.503, 6.904], [3.967, 8.744, 1.859], [4.109, 3.193, 8.962], [9.869, 5.589, 3.565], [3.561, 3.2, 1.819], [1.026, 0.138, 6.553], [7.973, 7.576, 8.361], [5.114, 8.114, 9.618], [9.768, 3.64, 0.855], [8.026, 9.935, 6.967], [6.654, 9.712, 3.19], [10.059, 8.816, 4.551], [10.005, 7.958, 1.522], [0.359, 9.142, 9.176], [7.673, 7.055, 5.226], [3.414, 0.02, 8.723], [5.169, 0.83, 0.724], [1.441, 6.193, 9.904], [5.406, 8.707, 6.555], [6.836, 4.541, 4.507], [4.342, 6.748, 4.886], [6.632, 3.512, 1.593], [2.327, 6.168, 2.606], [4.485, 5.723, 0.58], [2.718, 8.966, 4.218], [8.459, 2.134, 3.804], [1.248, 1.875, 8.955], [3.833, 6.281, 7.643], [6.063, 1.523, 5.389], [7.444, 2.327, 9.157], [7.878, 9.609, 0.118], [9.273, 5.178, 8.432]], "O": [[6.265, 0.081, 6.431], [2.352, 3.104, 8.387], [3.422, 7.351, 3.339], [9.673, 1.563, 2.736], [0.642, 6.682, 2.538], [4.154, 1.474, 9.509], [2.186, 2.216, 2.375], [1.086, 8.831, 7.521], [6.837, 8.13, 4.034], [1.805, 0.235, 4.884], [4.218, 8.613, 5.209], [2.187, 2.864, 5.149], [0.315, 4.775, 7.116], [1.415, 8.081, 4.985], [7.521, 5.863, 8.63], [6.842, 0.862, 10.17], [0.02, 4.101, 2.51], [3.775, 4.067, 0.27], [9.68, 9.739, 0.524], [0.976, 5.026, 4.616], [6.046, 5.147, 1.326], [8.082, 5.802, 3.57], [5.502, 5.656, 4.122], [1.706, 0.208, 9.474], [5.948, 3.234, 8.834], [0.414, 2.23, 0.232], [7.355, 8.149, 6.725], [2.475, 9.502, 2.471], [4.747, 6.418, 9.17], [0.379, 1.622, 7.423], [8.444, 3.626, 8.113], [0.804, 7.786, 0.026], [9.497, 9.933, 5.832], [10.058, 9.152, 2.877], [4.434, 8.843, 8.06], [7.294, 3.367, 3.216], [9.13, 2.784, 5.232], [2.822, 0.705, 7.118], [5.133, 10.032, 2.342], [8.038, 3.198, 0.528], [9.61, 6.903, 8.014], [4.126, 9.446, 0.164], [2.942, 4.52, 2.883], [6.828, 8.346, 9.513], [0.096, 4.963, 9.934], [9.422, 7.241, 5.116], [2.154, 6.265, 8.285], [8.628, 6.925, 1.122], [7.429, 9.063, 1.768], [7.232, 0.88, 4.12], [2.915, 6.112, 5.988], [5.188, 2.426, 1.644], [5.234, 6.764, 6.598], [5.069, 7.429, 1.234], [4.181, 4.454, 7.52], [6.352, 3.25, 5.8], [8.804, 9.283, 8.552], [7.524, 5.445, 5.935], [7.986, 1.361, 7.685], [2.755, 6.28, 0.891], [4.521, 1.425, 4.705]], "Zr": [[0.831, 0.633, 1.811], [0.866, 6.952, 6.574], [6.345, 4.721, 7.433], [2.117, 4.208, 6.619], [6.998, 6.923, 2.14]]}}, "structure_relaxed_by_dft": {"cubic_cell_side_angstrom": 10.205, "positions_angstrom": {"Al": [[3.045, 1.339, 5.444], [1.503, 3.558, 3.558], [9.115, 2.501, 6.908], [3.965, 8.743, 1.848], [4.104, 3.192, 8.95], [9.867, 5.577, 3.562], [3.562, 3.2, 1.818], [1.024, 0.141, 6.548], [7.967, 7.568, 8.359], [5.109, 8.109, 9.611], [9.764, 3.631, 0.855], [8.021, 9.929, 6.968], [6.645, 9.708, 3.19], [10.053, 8.812, 4.553], [10.001, 7.953, 1.523], [0.358, 9.136, 9.172], [7.668, 7.054, 5.224], [3.411, 0.02, 8.712], [5.166, 0.832, 0.722], [1.441, 6.188, 9.902], [5.407, 8.701, 6.548], [6.839, 4.536, 4.509], [4.343, 6.743, 4.883], [6.629, 3.511, 1.594], [2.324, 6.166, 2.609], [4.482, 5.718, 0.582], [2.718, 8.955, 4.21], [8.457, 2.135, 3.805], [1.251, 1.876, 8.949], [3.825, 6.273, 7.639], [6.059, 1.522, 5.383], [7.439, 2.326, 9.152], [7.875, 9.604, 0.121], [9.268, 5.175, 8.434]], "O": [[6.264, 0.082, 6.424], [2.354, 3.102, 8.375], [3.422, 7.348, 3.337], [9.664, 1.566, 2.734], [0.641, 6.679, 2.54], [4.146, 1.474, 9.506], [2.185, 2.214, 2.367], [1.077, 8.83, 7.517], [6.828, 8.127, 4.036], [1.797, 0.231, 4.872], [4.214, 8.612, 5.207], [2.181, 2.85, 5.137], [0.315, 4.774, 7.123], [1.416, 8.073, 4.981], [7.515, 5.856, 8.633], [6.841, 0.867, 10.169], [0.025, 4.097, 2.506], [3.77, 4.068, 0.267], [9.672, 9.727, 0.525], [0.977, 5.017, 4.616], [6.034, 5.142, 1.334], [8.085, 5.802, 3.57], [5.506, 5.656, 4.124], [1.706, 0.204, 9.46], [5.941, 3.23, 8.821], [0.41, 2.223, 0.227], [7.343, 8.144, 6.726], [2.473, 9.492, 2.462], [4.744, 6.412, 9.163], [0.381, 1.619, 7.419], [8.448, 3.622, 8.118], [0.809, 7.783, 0.03], [9.488, 9.929, 5.831], [10.059, 9.143, 2.877], [4.431, 8.84, 8.052], [7.295, 3.369, 3.215], [9.119, 2.789, 5.236], [2.825, 0.7, 7.103], [5.133, 10.026, 2.33], [8.031, 3.202, 0.527], [9.602, 6.898, 8.019], [4.12, 9.439, 0.156], [2.935, 4.518, 2.879], [6.822, 8.342, 9.51], [0.104, 4.96, 9.936], [9.414, 7.245, 5.124], [2.155, 6.273, 8.287], [8.619, 6.926, 1.11], [7.432, 9.063, 1.775], [7.225, 0.883, 4.113], [2.909, 6.106, 5.982], [5.188, 2.428, 1.641], [5.224, 6.762, 6.594], [5.066, 7.427, 1.228], [4.175, 4.453, 7.514], [6.343, 3.245, 5.802], [8.8, 9.273, 8.55], [7.524, 5.443, 5.935], [7.987, 1.357, 7.692], [2.756, 6.282, 0.894], [4.523, 1.415, 4.685]], "Zr": [[0.83, 0.627, 1.818], [0.865, 6.949, 6.572], [6.333, 4.729, 7.429], [2.112, 4.202, 6.601], [6.992, 6.924, 2.136]]}}, "run_times": ["melt and quench on the learned potential PET-MAD-S 1.6 (with VASP's single points, to correct its pressure), 6 runs (97 to 100 atoms): 5,887 to 7,781 s each on 4 vCPUs (AMD EPYC).", "r²SCAN+rVV10 relaxation in VASP, 6 runs (97 to 100 atoms): 169 to 332 s each on 16 vCPUs (AMD EPYC, Intel Xeon).", "r²SCAN response to a field in VASP, 4 runs (97 to 100 atoms): 637 to 1,024 s each on 16 vCPUs (AMD EPYC, Intel Xeon).", "r²SCAN+rVV10 force constants in VASP, 4 runs (97 to 100 atoms): 427 to 830 s each on 16 vCPUs (AMD EPYC).", "r²SCAN+rVV10 elastic constants in VASP, 6 runs (97 to 100 atoms): 725 to 1,047 s each on 16 vCPUs (AMD EPYC, Intel Xeon).", "HSE06 levels in VASP, 4 runs (97 to 100 atoms): 125 to 184 s each on 16 vCPUs (AMD EPYC, Intel Xeon).", "r²SCAN optical spectrum in VASP, 4 runs (97 to 100 atoms): 295 to 479 s each on 16 vCPUs (AMD EPYC, Intel Xeon)."]}